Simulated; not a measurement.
{"formula": "SrCl2", "space_group": "Fm-3m", "property": "Seebeck coefficient against doping and temperature", "of": {"carriers": "electrons"}, "method": {"name": "Boltzmann equation at a constant relaxation time, on r²SCAN's bands with spin–orbit coupling and without rVV10", "program": "The DFT code and BoltzTraP2 26.3.1", "known_error": "In our only tests with gaps over 1 eV in r²SCAN, on three oxides and TiCoSb, whose gaps reach 2.2 eV, it fell short of all 14 measured coefficients, typically by a third."}, "notes": ["BoltzTraP2 interpolated the bands from 153 k-points that symmetry leaves distinct, and misses further points near the edges by about 1 meV.", "Each mass is that of one parabolic band with as many electrons and the same conductivity or Seebeck coefficient.", "While one sign of carrier conducts, the coefficient depends on how the relaxation time changes with energy, and not on its length. The second set of values has scattering in proportion to the density of states, which in doped crystals missed measurements by more, nearly always falling short, and sometimes had the wrong sign.", "The highest power factor is sought among the dopings of 10¹⁷ to 10²¹ per cm³ that give the coefficient the carriers' own sign, and leave the Fermi level within 0.5 eV of the gap.", "Doping only moves the Fermi level in the static crystal's bands, which is crude at 10²¹ per cm³. Phonon drag and polarons are left out, and whether the crystal can be so doped or so heated isn't calculated.", "The remaining notes are on the crystal's structure and ground state.", "A real form can lie above another if it is made at high pressure or temperature. DFT can also misrank two forms, as r²SCAN puts rutile above anatase, and hcp Co above bcc.", "The gap of a halide in r²SCAN+rVV10 is typically 25 to 35% too narrow, by our tests."], "caution": "The crystal's structure or ground state is in some doubt; see the notes after the results.", "values": {"net_doping_per_cm3": [1e+18, 1e+19, 1e+20, 1e+21], "seebeck_coefficient_microvolt_per_K": {"300 K": [-559, -362, -177, -51], "600 K": [-651, -453, -260, -96], "900 K": [-704, -506, -310, -132]}, "seebeck_coefficient_with_scattering_by_density_of_states_microvolt_per_K": {"300 K": [-503, -308, -133, -28], "600 K": [-597, -400, -209, -57], "900 K": [-648, -450, -256, -83]}, "conductivity_over_relaxation_time_1e18_per_ohm_m_s": {"300 K": [0.039, 0.39, 3.9, 36], "600 K": [0.038, 0.38, 3.8, 35], "900 K": [0.036, 0.36, 3.6, 33]}, "fermi_level_above_the_conduction_band_bottom_eV": {"300 K": [-0.1, -0.04, 0.03, 0.21], "600 K": [-0.26, -0.14, -0.01, 0.19], "900 K": [-0.44, -0.26, -0.08, 0.17]}, "conductivity_mass_in_electron_masses": {"300 K": [0.72, 0.72, 0.72, 0.78], "600 K": [0.74, 0.74, 0.75, 0.8], "900 K": [0.78, 0.78, 0.79, 0.85]}, "seebeck_mass_in_electron_masses": {"300 K": [1.7, 1.7, 1.7, 1.7], "600 K": [1.7, 1.7, 1.7, 1.7], "900 K": [1.7, 1.7, 1.7, 1.7]}, "highest_power_factor_over_relaxation_time_1e10_W_per_m_K2_s": {"300 K": 13, "600 K": 35, "900 K": 59}, "doping_at_that_power_factor_per_cm3": {"300 K": 2e+20, "600 K": 5e+20, "900 K": 8e+20}, "seebeck_coefficient_at_that_power_factor_microvolt_per_K": {"300 K": -130, "600 K": -138, "900 K": -151}, "gap_of_these_bands_eV": 5.98}, "structure": {"cell": {"a": 6.951}, "sites": [["Sr", "4a", 0, 0, 0], ["Cl", "8c", 0.25, 0.25, 0.25]], "relaxed_in": "r²SCAN+rVV10", "starting_structure": "a measured one from the Crystallography Open Database"}, "ground_state": {"method": "r²SCAN+rVV10", "program": "dft", "energy_above_hull_meV_per_atom": 9, "magnetic_order": "none"}, "notes_on_the_results": {"notes": ["The bands have a gap of 5.98 eV, against a gap of 5.98 eV without spin–orbit coupling. Without spin–orbit coupling the ground state has a narrower gap, of 5.87 eV, but these bands' own was kept.", "Within 0.3 eV of their bottom, the conduction bands have minima at X (3 valleys) and at Γ (one valley, 0.03 eV higher). Valleys with a barrier of under 15 meV between them count as one.", "The remaining notes are on the crystal's structure and ground state.", "The crystal lies 9 meV per atom above another structure of this formula, one built by analogy with a form of EuCl₂, in space group Pnma."]}, "run_times": {"this_property": ["r²SCAN single point, 2 runs (3 atoms): 5 s (5×5×5 k-mesh) and 5 s (432 k-points) on 4 vCPUs (AMD EPYC).", "r²SCAN single point with band energies, 3 runs (3 atoms, 5×5×5 k-mesh): from 3 s (bands at 6 k-points) to 5 s (bands at 47 k-points) on 4 vCPUs (AMD EPYC), summing to 12 s.", "r²SCAN+SOC single point with band energies, 3 runs (3 atoms, 5×5×5 k-mesh): from 6 s (bands at 22 k-points) to 11 s (bands at 68 k-points) on 4 vCPUs (AMD EPYC), summing to 28 s.", "BoltzTraP2, band interpolation and Boltzmann transport (3 atoms, 6 bands, 153 irreducible k-points): 8 s on 4 vCPUs (AMD EPYC).", "BoltzTraP2, band interpolation and search for valleys (3 atoms, 6 bands, 153 irreducible k-points): 4 s on 4 vCPUs (AMD EPYC).", "Together these used 4.1 vCPU-minutes."]}}